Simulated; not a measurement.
{"formula": "Zr6C5O", "space_group": "C2/m", "property": "optical response and colour of a metal", "method": {"name": "r²SCAN", "program": "dft", "known_error": "In our tests on 21 metals, its reflectance near 633 nm missed the measured one by 4 percentage points in the median, but by 19 to 28 in copper, TiN and AuAl₂, and in an earlier test by 38 in VN."}, "notes": ["The spectrum is that of independent particles, without local fields or spin–orbit coupling. The free electrons' damping isn't calculated, but taken as 0.1 eV. The transitions between bands are smeared by 0.1 eV, and their lifetimes, which would smooth peaks and dips, are left out.", "A reflectance is a flat surface's at normal incidence, and the colour is that of its mirror reflection in daylight. They and ε are means over polarisations. The film is free-standing and has that mean ε, and the sunlight is AM1.5G. The sphere is far smaller than the wavelength, and a value for a range is a mean over photon energy. The dip is the lowest clear local minimum from 390 to 750 nm, and its place is only rough.", "The lowest plasmon is taken as the first energy at which ε₁ rises through zero with an ε₂ under 2, or under 5 if that zero is sharp. The strongest peak of energy loss can lie far higher. Over 8 eV ε₁ often grazes zero, so the plasmon can be many eV wide, and another zero could have counted. Its energy hasn't been tested against measurement."], "structure": {"cell": {"a": 5.75, "b": 9.955, "c": 5.75, "beta": 109.55}, "sites": [["Zr", "4i", 0.2447, 0, 0.7567], ["Zr", "8j", 0.2457, 0.1701, 0.2474], ["C", "2a", 0, 0, 0], ["C", "4g", 0, 0.3326, 0], ["C", "4h", 0, 0.1672, 0.5], ["O", "2d", 0, 0.5, 0.5]], "relaxed_in": "r²SCAN", "starting_structure": "a calculated one from the Alexandria database"}, "values": {"unscreened_plasma_energy_of_free_electrons_eV": 4.81, "polarisation_of_plasmon_and_onset": "none, as they are those of the mean ε", "lowest_plasmon_eV": 16.15, "interband_onset_eV": null, "reflectance_percent": {"450 nm": 34, "550 nm": 32, "633 nm": 29, "650 nm": 29}, "permittivity_at_633_nm": {"ε1": 5.0, "ε2": 7.0}, "dip_in_reflectance": {"wavelength_nm": 650, "reflectance_percent": 29}, "interband_ε2": {"0.5 eV": 22, "0.75 eV": 11, "1 eV": 7.2, "1.25 eV": 6.9, "1.5 eV": 7.8, "2 eV": 6.8, "3 eV": 8.9, "5 eV": 10}, "colour_CIELAB": {"L*": 63, "a*": -2, "b*": -3, "C*": 4}, "sunlight_absorbed_by_an_opaque_piece_percent": 55, "daylight_through_a_10_nm_film_percent": 46, "width_of_hyperbolic_range_eV": 0.0, "absorption_of_a_small_sphere_in_water_um2_per_um3": {"400 to 700 nm": 14, "700 to 1350 nm": 13}, "mean_interband_ε2_from_800_to_2500_nm": 10}, "ground_state": {"method": "r²SCAN", "program": "dft", "energy_above_hull_meV_per_atom": 0, "magnetic_order": "none"}, "notes_on_the_results": {"notes": ["The mean ε₁ first rises through zero at 1.48 eV, but with an ε₂ of 8.6 that is too damped to count as a plasmon. The lowest zero that is sharp, or has little loss, is the plasmon at 16.15 eV.", "Up to 8 eV, the mean ε₂ of the transitions between bands has a local peak of 11 at 5.1 eV. It is already over 1 at 0.3 eV, the lowest energy that is looked at, so no onset is given. A clear window, in which it stays under 1 just above the plasmon, is looked for only where the plasmon lies under 5 eV.", "At 633 nm, depending on the polarisation, the reflectance runs from 28 to 32%, a contrast of 4 points.", "Between 0.5 and 5 eV, a small sphere of it in water absorbs with its most prominent peak at 1.24 eV, where its cross-section for each volume is 17 μm² per μm³ and ε is −3.6 + 7.5i for the polarisation that absorbs most. By 5 eV that cross-section has risen further, to 34. The sphere's plasmon needs ε₁ near −3.5 and a small ε₂.", "From 7.70 eV to 7.97 eV, ε₁ is negative for one polarisation and positive for another, and that is the widest of several such stretches. But to count as hyperbolic it has to be larger in size than ε₂ in both, and no such range is 0.05 eV wide. Within that stretch it comes nearest at 7.92 eV, where ε is −0.34 + 8.1i at 18° from c and 0.29 + 7.8i along b."]}, "run_times": {"this_property": ["r²SCAN single point with independent-particle optics (12 atoms, 448 k-points, 80 empty bands): 12 min on 16 vCPUs (AMD EPYC)."]}}